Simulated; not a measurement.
{"formula": "Zr4CuInC2", "space_group": "P-6m2", "property": "Bader charges", "method": {"name": "r²SCAN, with Bader's analysis of the density", "program": "our DFT code", "known_error": "In our tests on over 100 crystals, our DFT code's and VASP's mean charges of an element differed by 0.01 e in the median, and by about 0.3 e at most, in perchlorates, where our DFT code's match a calculation with all the electrons."}, "notes": ["A Bader charge is not an oxidation state: in a salt it's usually smaller, and in an alloy it also counts how the atoms share the space.", "Our own script averages the atoms' charges, and gives any maximum of the density on a bond between two like atoms of a non-metal or metalloid to those atoms.", "Electrons between the atoms, as in an electride, count as an atom's unless the density has a maximum there."], "values": {"mean_charges_e": {"Zr": 1.63, "Cu": -1.21, "In": -0.97, "C": -2.17}, "mean_basin_volumes_Å3": {"Zr": 14.2, "Cu": 21.8, "In": 29.1, "C": 14.8}}, "structure": {"cell": {"a": 3.347, "c": 14.144}, "sites": [["Zr", "2g", 0, 0, 0.3224], ["Zr", "2h", "1/3", "2/3", 0.1421], ["Cu", "1a", 0, 0, 0], ["In", "1d", "1/3", "2/3", 0.5], ["C", "2i", "2/3", "1/3", 0.236]], "relaxed_in": "r²SCAN", "starting_structure": "a calculated one from the Open Quantum Materials Database"}, "ground_state": {"method": "r²SCAN", "program": "our DFT code", "energy_above_hull_meV_per_atom": 98, "magnetic_order": "none"}, "run_times": {"this_property": ["Our DFT code, r²SCAN single point with Bader charges (8 atoms, 900 k-points): 19 s on 4 vCPUs (AMD EPYC)."]}}